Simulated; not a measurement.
{"formula": "Ti4Ta4W3", "space_group": "C2/m", "property": "Bader charges", "method": {"name": "r²SCAN, with Bader's analysis of the density", "program": "our DFT code", "known_error": "In our tests on over 100 crystals, our DFT code's and VASP's mean charges of an element differed by 0.01 e in the median, and by about 0.3 e at most, in perchlorates, where our DFT code's match a calculation with all the electrons."}, "notes": ["Sites are numbered by element in the order of the structure's list, and are given only where an element's atoms differ by 0.05 e or more.", "A Bader charge is not an oxidation state: in a salt it's usually smaller, and in an alloy it also counts how the atoms share the space.", "Our own script averages the atoms' charges, and gives any maximum of the density on a bond between two like atoms of a non-metal or metalloid to those atoms.", "Electrons between the atoms, as in an electride, count as an atom's unless the density has a maximum there.", "The values leave out spin–orbit coupling."], "caution": "The crystal's structure or ground state is in some doubt; see the notes after the results.", "structure": {"cell": {"a": 29.14, "b": 4.541, "c": 2.834, "beta": 95.25}, "sites": [["Ti", "4i", 0.091, 0, 0.7831], ["Ti", "4i", 0.2748, 0, 0.0584], ["Ta", "4i", 0.1811, 0, 0.4591], ["Ta", "4i", 0.454, 0, 0.65], ["W", "2a", 0, 0, 0], ["W", "4i", 0.3646, 0, 0.8647]], "relaxed_in": "r²SCAN", "starting_structure": "a calculated one from the Alexandria database"}, "values": {"mean_charges_e": {"Ti": 0.99, "Ta": -0.11, "W": -1.17}, "charges_of_unlike_sites_e": {"Ti1": 1.15, "Ti2": 0.82, "Ta1": -0.42, "Ta2": 0.2, "W1": -1.08, "W2": -1.22}, "mean_basin_volumes_Å3": {"Ti": 11.5, "Ta": 18.9, "W": 21.7}}, "ground_state": {"method": "r²SCAN", "program": "our DFT code", "energy_above_hull_meV_per_atom": 52, "magnetic_order": "antiferromagnetic", "kind_of_order_is_decided_in_this_method": false}, "notes_on_the_results": {"notes": ["The remaining notes are on the crystal's structure and ground state.", "The magnetic order is undecided, since the lowest states are too close to rank with confidence. DFT often gives a metal weak moments that the real one lacks, so this one's may not be real."]}, "run_times": {"this_property": ["Our DFT code, r²SCAN single point with Bader charges (11 atoms, 504 k-points, spin-polarised): 3.8 min on 16 vCPUs (AMD EPYC)."]}}